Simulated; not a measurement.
{"formula": "CaSc4Au5", "space_group": "P4/mmm", "property": "electric field gradients and quadrupole couplings", "method": {"name": "r²SCAN", "program": "dft", "known_error": "These runs use's own PAW data, which differ from the ground state's."}, "notes": ["The gradients are for atoms at rest. Vzz is the tensor's principal value of largest size. A coupling is the size of eQVzz/h, for the isotope's tabulated quadrupole moment Q (Stone, IAEA, INDC(NDS)-0833, 2021). A site's number counts its element's sites in the structure's order.", "Spin–orbit coupling is left out, which can move the gradients at and beside Au. In our tests it moved some heavy elements' by next to nothing, and Bi's in Bi₂Se₃ by over half."], "caution": "Some of these results are doubtful; see the notes after them.", "structure": {"cell": {"a": 3.42, "c": 17.208}, "sites": [["Ca", "1a", 0, 0, 0], ["Sc", "2g", 0, 0, 0.2078], ["Sc", "2g", 0, 0, 0.4028], ["Au", "1d", 0.5, 0.5, 0.5], ["Au", "2h", 0.5, 0.5, 0.1204], ["Au", "2h", 0.5, 0.5, 0.3064]], "relaxed_in": "r²SCAN", "starting_structure": "a calculated one from the Alexandria database"}, "values": {"sites": {"Ca": {"Vzz_1e21_V_per_m2": -2.04, "asymmetry": 0.0, "isotope": "43Ca", "quadrupole_coupling_size_MHz": 2.01, "highest_NQR_line_MHz": 0.431}, "Sc1": {"Vzz_1e21_V_per_m2": 0.44, "asymmetry": 0.0, "isotope": "45Sc", "quadrupole_coupling_size_MHz": 2.36, "highest_NQR_line_MHz": 0.505}, "Sc2": {"Vzz_1e21_V_per_m2": 0.08, "asymmetry": 0.0, "isotope": "45Sc", "quadrupole_coupling_size_MHz": 0.412, "highest_NQR_line_MHz": 0.088}, "Au1": {"Vzz_1e21_V_per_m2": -0.92, "asymmetry": 0.0, "Vzz_axis": "along c", "isotope": "197Au", "quadrupole_coupling_size_MHz": 12.1, "highest_NQR_line_MHz": 6.05}, "Au2": {"Vzz_1e21_V_per_m2": -0.41, "asymmetry": 0.0, "Vzz_axis": "along c", "isotope": "197Au", "quadrupole_coupling_size_MHz": 5.46, "highest_NQR_line_MHz": 2.73}, "Au3": {"Vzz_1e21_V_per_m2": -4.46, "asymmetry": 0.0, "Vzz_axis": "along c (towards a neighbouring Au)", "isotope": "197Au", "quadrupole_coupling_size_MHz": 59.0, "highest_NQR_line_MHz": 29.5}}}, "ground_state": {"method": "r²SCAN", "program": "dft", "energy_above_hull_meV_per_atom": 8, "magnetic_order": "none"}, "notes_on_the_results": {"notes": ["At Au1, a coarser mesh of k-points changes the gradient by 12%.", "At Au2, a coarser mesh of k-points changes the gradient by 14%.", "By Löwdin's projections in the DFT code, Au1's d orbitals hold 9.61 electrons, and dxy + dx²−y² − (dxz + dyz)/2 − dz² is 0.00, with z along the axis of Vzz; Au2's d orbitals hold 9.62 electrons, and dxy + dx²−y² − (dxz + dyz)/2 − dz² is 0.00, with z along the axis of Vzz; Au3's d orbitals hold 9.60 electrons, and dxy + dx²−y² − (dxz + dyz)/2 − dz² is 0.00, with z along the axis of Vzz. These counts move charge from anions to cations, so they compare only between sites with like neighbours, and to about 0.03 electron. A positive imbalance makes Vzz more positive, but uneven p orbitals, which aren't counted, often outweigh it.", "The gradient at Au1, Au2 and Au3 is less sure than the known error says. Those of linear gold(I) were 11 to 38% too small, and those of square-planar gold(III) up to 1.9 mm/s off, most of all where the measured one is near zero.", "At Ca, Sc1 and Sc2, a coarser mesh of k-points may change the gradient by up to a quarter, or by 0.04 × 10²¹ V/m² where it is small."]}, "run_times": {"this_property": ["r²SCAN single point with electric field gradients (10 atoms, 1,944 k-points): 2.1 min on 4 vCPUs (Intel Xeon).", "r²SCAN single point with electric field gradients on a coarser k-mesh as a check (10 atoms, 1,014 k-points): 39 s on 4 vCPUs (Intel Xeon).", "r²SCAN single point (10 atoms, 400 k-points): 38 s on 4 vCPUs (AMD EPYC).", "Together these used 14 vCPU-minutes."]}}